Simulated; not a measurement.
{"formula": "Mg2FeIrAs2", "space_group": "P-1", "property": "altermagnetism and spin splitting", "method": {"name": "r²SCAN", "program": "dft", "known_error": "Its classing of a given order agreed with a second analysis for all 137 antiferromagnets in our tests, so it is as sure as the calculated order and structure."}, "notes": ["These values belong to the calculated collinear order, which may well not be the real one, and another order would have others.", "The values leave out spin–orbit coupling.", "The remaining notes are on the crystal's structure and ground state.", "r²SCAN puts the magnetic metals Cr, Fe and Co too low in energy beside many of their compounds, so one that has been made can seem unstable, most of all where that element is among its competing phases.", "r²SCAN can give a metal moments that are too large, or that the real one lacks, and can choose the wrong order."], "caution": "The crystal's structure or ground state is in some doubt; see the notes after the results.", "values": {"is_altermagnet": false, "largest_spin_moment_within_a_sphere_μB": 2.77}, "structure": {"cell": {"a": 5.676, "b": 5.68, "c": 7.37, "alpha": 111.66, "beta": 112.25, "gamma": 90.9}, "sites": [["Mg", "2i", 0.1533, 0.3896, 0.3255], ["Mg", "2i", 0.3372, 0.0752, 0.6891], ["Fe", "2i", 0.2219, 0.5022, 0.0029], ["Ir", "2i", 0.2606, 0.0207, 0.0266], ["As", "2i", 0.1297, 0.8654, 0.2621], ["As", "2i", 0.3732, 0.5988, 0.7581]], "relaxed_in": "r²SCAN", "starting_structure": "a calculated one from the Alexandria database"}, "ground_state": {"method": "r²SCAN", "program": "dft", "energy_above_hull_meV_per_atom": 216, "magnetic_order": "antiferromagnetic"}, "notes_on_the_results": {"notes": ["In the calculated order, spins are parallel out to 2.50 Å, and opposed in all of the Fe–Fe pairs at 3.17 Å. The real crystal's pattern can be another.", "It isn't an altermagnet, since a translation takes one spin's atoms to the other's, which makes the two spins' bands the same at every k-point. None of the orders that were searched is one.", "The remaining notes are on the crystal's structure and ground state.", "The crystal's relaxation began in space group Ibam with 12 atoms in the primitive cell, and didn't keep that symmetry.", "Against the structure on which the magnetic orders were first compared, the lowest one's relaxation strains the crystal by up to 2.8% and shifts atoms by up to 0.17 Å."]}}